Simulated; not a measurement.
{"material": "amorphous SiO₂/largely crystalline HfO₂ with an oxide layer of Al, at 10.9×10¹⁴ cations/cm²", "family": "thinner and thicker dipole layers between amorphous silica and largely crystalline hafnia", "design": {"dopant": "Al", "codopant": null, "share": 50, "cations": 12}, "added_cations_1e14_per_cm2": {"Al": 10.88}, "method": "Learned potentials made this structure. NEP89 quenched the two films, and PET-MAD relaxed them, and then, with every mass set to 25 u, melted the middle of the stack at 5000 K, held it at 3200 K for 4.5 ps, cooled it to 1400 K in 9 ps and then to 100 K, and relaxed it. r²SCAN at 500 eV (PAW, Γ point, dipole correction) then relaxed it for up to 12 steps, towards 0.12 eV/Å. Atoms tagged 0 stayed where the potentials put them, and those tagged 2 moved as one body. The undoped stacks' and crystalline oxides' values were calculated beforehand in the DFT code, with the same PAW files. A threshold shift is the vacuum step of a blank, which is the same stack with a layer of HfO₂, less this stack's. The blank's layer has as many cations as this one. What HSE06 adds to the blank is taken from a blank with eight. No cell was tested for whether bonds still join the silica to the hafnia.", "check_against_measurements": "At this dose the method failed its check. With La, Al and Y, mean shifts from the blank were 0.37 V off, where predicting no shift gives 0.29, though the three came out in the measured order. From the stack with no layer, which wasn't the check's zero, they were 0.20 V off. The measured values were interpolated or scaled from other doses, and the other elements and quantities are unchecked at this one. Measured with Al alone, in other stacks: +40 mV for each 10¹⁴/cm² (Suarez-Segovia et al., IEEE Electron Device Letters), and +0.12 V for 0.56 nm of its oxide (Zheng et al., IEEE Transactions on Electron Devices, 2022).", "limits": "There is no silicon channel, gate metal or fixed charge, and the layer was put at the interface by hand. The potentials have no explicit long-range electrostatics. PET-MAD's energies favour large dipoles more than r²SCAN's do, so it probably exaggerates differences between layers. The slab's free faces can set its gap. The melt's height is fixed by an assumed volume for each oxide, which the added thickness mostly repeats.", "note": "This is one small glass. Its step scatters from glass to glass by 0.6 to 1.2 V, depending on the layer, so only the mean of many is a prediction. A state's shares are as the DFT code divides it among the atoms, and another division would give other shares.", "zero_of_the_shifts": "The blank only adds HfO₂ to HfO₂, which should shift nothing, yet its vacuum step lies 0.41 ± 0.05 V from that of the stack with no layer, for an unknown cause. So the zero of these shifts is unsure by about that much, and those from the blank were mostly more negative than the measured ones.", "threshold_shift_of_all_cells_V": {"mean": 0.295, "standard_error": 0.088, "cells": 125, "mean_from_the_stack_with_no_layer": 0.718}, "r2SCAN": {"vacuum_step_hafnia_less_silica_eV": -2.129, "slab_gap_eV": 3.923, "highest_filled_state_shares": {"O": 0.95, "Si": 0.05, "Hf": 0.0, "Al": 0.0}, "lowest_empty_state_shares": {"O": 0.42, "Si": 0.0, "Hf": 0.57, "Al": 0.01}, "threshold_shift_V": 1.062, "largest_force_left_eV_per_angstrom": 0.093, "dopants": {"Al": {"effective_coordination_number": 4.0, "oxygen_bond_angstrom": 1.793, "share_of_its_oxygens_on_Si": 0.44, "share_of_its_oxygens_on_Hf": 0.33}}, "Si_O_Si_bridges": 42, "oxygens_on_one_Si": 12, "O_O_bonds": 0}, "structure_from_the_learned_potentials": {"cell_angstrom": [10.5, 10.5, 30.0], "elements": "O O Si O Si O Si O O O O Si O Si O O Si O O O O O O Si O O O O Si O O O Si Si Si O O Si O O Si O Si O O Si Si O O Si O Si Si O Si Si O O O O O O O O O O O Si O O Si Si Hf O O Hf O Hf Hf O O O O O O Hf O Hf O O O O O Hf Hf O Hf Hf O O Hf Hf O O Hf Hf Hf O O Hf O Hf O O O O O O Hf Hf O O O Hf O Hf O O O O O O O O O O O O Hf O O O Hf Hf O O Al O O O O O O O O O Al Al Al Al Al Al O O Al O Al Al O O O Al O Al", "tags": "111000110001001010101111110011110111101001001100010100001011100110110101222222112212222211212222122111211211212111222212121211211121111121121121111111111111111111111111111111", "positions_angstrom": [[5.42, 2.187, 12.733], [3.375, 5.676, 10.126], [1.386, 5.64, 13.667], [10.055, 2.446, 9.25], [4.059, 4.326, 6.3], [10.076, 6.903, 8.091], [2.453, 6.698, 10.959], [8.025, 1.542, 12.737], [9.13, 8.247, 6.213], [6.52, 6.773, 8.055], [8.006, 0.011, 6.145], [4.201, 8.957, 10.473], [5.602, 4.932, 6.234], [1.937, 6.441, 5.992], [1.3, 7.337, 10.02], [5.473, 0.71, 6.882], [6.576, 5.545, 12.32], [7.048, 4.171, 8.286], [7.593, 6.799, 12.466], [9.766, 10.467, 7.998], [9.012, 0.423, 10.476], [5.582, 8.195, 10.19], [3.374, 9.255, 9.091], [3.045, 0.331, 9.511], [4.768, 3.488, 9.712], [9.902, 7.954, 12.104], [3.003, 5.303, 5.454], [2.064, 6.485, 7.617], [8.815, 0.287, 12.062], [7.048, 2.776, 10.659], [2.019, 3.46, 9.744], [5.282, 5.907, 13.175], [3.913, 1.186, 6.726], [8.365, 7.976, 11.67], [6.337, 3.937, 9.776], [4.271, 1.355, 14.96], [0.842, 4.206, 14.073], [9.46, 9.825, 6.508], [6.394, 5.294, 10.696], [7.665, 1.368, 8.339], [1.809, 9.397, 6.249], [8.097, 7.824, 10.065], [6.841, 5.403, 7.231], [6.835, 9.361, 8.258], [7.883, 9.453, 12.257], [0.907, 2.362, 10.212], [6.793, 7.977, 9.113], [0.389, 10.054, 5.724], [3.007, 0.001, 6.017], [5.512, 1.075, 15.904], [3.948, 2.685, 6.008], [3.376, 4.254, 9.351], [1.074, 7.456, 8.452], [0.328, 6.162, 5.687], [9.141, 1.09, 9.014], [9.542, 6.713, 6.565], [1.404, 9.175, 14.517], [3.537, 4.511, 7.78], [4.13, 0.092, 10.799], [4.866, 0.064, 17.075], [0.42, 2.484, 11.732], [3.166, 1.264, 8.172], [1.465, 8.93, 7.812], [2.74, 1.666, 12.928], [3.35, 7.972, 11.468], [2.218, 7.992, 5.487], [10.291, 0.052, 12.817], [6.909, 2.646, 12.287], [8.254, 5.712, 6.451], [1.632, 0.868, 10.1], [6.946, 0.243, 7.388], [4.04, 2.285, 13.624], [9.824, 8.846, 24.109], [2.82, 2.349, 22.54], [8.069, 4.753, 24.536], [8.072, 0.939, 23.021], [9.818, 2.351, 22.537], [4.571, 0.939, 23.024], [4.527, 5.16, 19.272], [8.084, 1.191, 20.884], [2.82, 7.596, 22.524], [1.072, 9.991, 24.541], [2.957, 9.204, 18.816], [8.075, 9.995, 24.542], [9.822, 5.069, 22.721], [6.322, 8.848, 24.113], [6.32, 10.323, 22.732], [1.073, 6.184, 23.004], [8.704, 3.375, 18.245], [8.083, 3.767, 20.709], [4.568, 9.994, 24.546], [9.804, 9.12, 18.879], [9.827, 7.597, 22.521], [2.822, 3.602, 24.122], [6.321, 3.605, 24.117], [8.069, 2.309, 24.493], [2.702, 2.666, 20.34], [9.82, 3.603, 24.119], [9.823, 10.323, 22.725], [6.187, 4.044, 18.94], [4.67, 0.031, 19.238], [7.884, 5.165, 19.219], [4.573, 2.307, 24.497], [2.931, 4.042, 18.707], [6.332, 7.907, 20.415], [1.072, 0.938, 23.019], [9.744, 2.572, 20.417], [1.156, 6.464, 20.724], [1.072, 7.548, 24.48], [9.871, 7.714, 20.345], [1.072, 4.747, 24.537], [1.304, 5.373, 18.662], [3.579, 8.457, 15.954], [4.591, 9.016, 20.675], [6.322, 5.07, 22.716], [8.074, 7.554, 24.475], [6.317, 2.35, 22.537], [2.823, 5.067, 22.723], [2.848, 7.849, 20.453], [8.072, 6.188, 23.002], [2.989, 6.551, 18.881], [4.573, 4.751, 24.538], [8.111, 8.924, 20.709], [2.821, 8.845, 24.112], [1.041, 1.314, 20.898], [8.118, 10.378, 19.253], [1.067, 2.304, 24.494], [4.63, 6.458, 20.862], [9.82, 6.027, 18.949], [4.457, 3.748, 20.724], [6.324, 7.6, 22.523], [6.241, 6.563, 18.713], [0.839, 3.768, 19.992], [2.808, 1.194, 19.018], [1.113, 8.995, 20.605], [9.868, 1.163, 18.989], [4.575, 7.554, 24.475], [6.389, 1.278, 19.001], [6.275, 2.625, 20.464], [2.822, 10.322, 22.728], [7.992, 6.461, 20.799], [4.606, 1.248, 20.88], [4.572, 6.186, 23.002], [1.018, 10.484, 19.214], [1.448, 7.333, 16.906], [6.37, 9.28, 18.907], [7.866, 9.616, 15.855], [2.766, 6.13, 14.511], [0.492, 6.902, 14.246], [1.25, 10.17, 17.099], [9.435, 9.409, 15.078], [9.145, 3.068, 15.8], [3.86, 3.757, 14.212], [1.73, 5.842, 12.118], [6.46, 2.273, 16.304], [5.167, 5.799, 16.104], [1.964, 7.558, 15.218], [1.027, 1.46, 13.001], [5.199, 9.084, 16.054], [8.072, 2.149, 16.957], [0.388, 3.207, 15.397], [0.505, 10.351, 15.522], [6.317, 10.287, 15.145], [8.023, 5.618, 17.026], [9.295, 4.456, 16.923], [0.701, 1.526, 14.868], [4.42, 5.345, 14.578], [10.422, 8.621, 13.616], [6.746, 8.189, 16.306], [7.224, 4.132, 12.89], [0.564, 4.389, 16.876], [2.379, 8.762, 17.259], [8.233, 0.354, 17.083], [6.525, 6.499, 16.863]]}, "structure_after_r2SCAN": {"cell_angstrom": [10.5, 10.5, 30.0], "elements": "O O Si O Si O Si O O O O Si O Si O O Si O O O O O O Si O O O O Si O O O Si Si Si O O Si O O Si O Si O O Si Si O O Si O Si Si O Si Si O O O O O O O O O O O Si O O Si Si Hf O O Hf O Hf Hf O O O O O O Hf O Hf O O O O O Hf Hf O Hf Hf O O Hf Hf O O Hf Hf Hf O O Hf O Hf O O O O O O Hf Hf O O O Hf O Hf O O O O O O O O O O O O Hf O O O Hf Hf O O Al O O O O O O O O O Al Al Al Al Al Al O O Al O Al Al O O O Al O Al", "tags": "111000110001001010101111110011110111101001001100010100001011100110110101222222112212222211212222122111211211212111222212121211211121111121121121111111111111111111111111111111", "positions_angstrom": [[5.505, 2.172, 12.703], [3.433, 5.7, 10.089], [1.518, 5.687, 13.632], [10.055, 2.446, 9.25], [4.059, 4.326, 6.3], [10.076, 6.903, 8.091], [2.504, 6.711, 10.922], [8.1, 1.536, 12.724], [9.13, 8.247, 6.213], [6.52, 6.773, 8.055], [8.006, 0.011, 6.145], [4.223, 8.972, 10.459], [5.602, 4.932, 6.234], [1.937, 6.441, 5.992], [1.326, 7.332, 10.013], [5.473, 0.71, 6.882], [6.697, 5.544, 12.286], [7.048, 4.171, 8.286], [7.767, 6.75, 12.434], [9.766, 10.467, 7.998], [9.033, 0.402, 10.465], [5.595, 8.196, 10.195], [3.386, 9.261, 9.08], [3.058, 0.337, 9.507], [4.794, 3.491, 9.729], [10.018, 7.982, 12.049], [3.003, 5.303, 5.454], [2.064, 6.485, 7.617], [8.884, 0.28, 12.052], [7.102, 2.769, 10.635], [2.043, 3.475, 9.736], [5.424, 5.971, 13.142], [3.913, 1.186, 6.726], [8.471, 7.968, 11.641], [6.367, 3.934, 9.773], [4.359, 1.433, 14.934], [0.969, 4.262, 14.046], [9.46, 9.825, 6.508], [6.457, 5.29, 10.683], [7.665, 1.368, 8.339], [1.809, 9.397, 6.249], [8.116, 7.842, 10.053], [6.841, 5.403, 7.231], [6.835, 9.361, 8.258], [7.985, 9.427, 12.287], [0.924, 2.38, 10.193], [6.793, 7.977, 9.113], [0.389, 10.054, 5.724], [3.007, 0.001, 6.017], [5.65, 1.18, 15.814], [3.948, 2.685, 6.008], [3.408, 4.26, 9.349], [1.074, 7.456, 8.452], [0.328, 6.162, 5.687], [9.141, 1.09, 9.014], [9.542, 6.713, 6.565], [1.539, 9.244, 14.436], [3.537, 4.511, 7.78], [4.156, 0.108, 10.781], [5.048, 0.152, 16.994], [0.455, 2.52, 11.717], [3.166, 1.264, 8.172], [1.465, 8.93, 7.812], [2.819, 1.714, 12.891], [3.368, 7.994, 11.459], [2.218, 7.992, 5.487], [10.383, 0.075, 12.773], [6.988, 2.638, 12.259], [8.254, 5.712, 6.451], [1.651, 0.88, 10.11], [6.946, 0.243, 7.388], [4.126, 2.331, 13.575], [10.026, 9.022, 24.0], [3.022, 2.525, 22.431], [8.271, 4.929, 24.426], [8.274, 1.115, 22.911], [10.02, 2.527, 22.428], [4.773, 1.115, 22.914], [4.719, 5.296, 19.152], [8.287, 1.348, 20.773], [3.022, 7.772, 22.414], [1.274, 10.167, 24.432], [3.156, 9.328, 18.71], [8.277, 10.171, 24.432], [10.024, 5.245, 22.612], [6.524, 9.024, 24.004], [6.522, 10.499, 22.622], [1.275, 6.36, 22.894], [8.868, 3.493, 18.153], [8.292, 3.929, 20.607], [4.77, 10.17, 24.437], [9.989, 9.246, 18.778], [10.029, 7.773, 22.412], [3.024, 3.778, 24.012], [6.523, 3.781, 24.008], [8.272, 2.485, 24.384], [2.897, 2.81, 20.22], [10.022, 3.779, 24.01], [10.025, 10.499, 22.616], [6.39, 4.191, 18.851], [4.86, 0.166, 19.139], [8.084, 5.316, 19.121], [4.775, 2.483, 24.388], [3.118, 4.177, 18.601], [6.524, 8.049, 20.305], [1.274, 1.114, 22.91], [9.942, 2.722, 20.301], [1.353, 6.619, 20.632], [1.274, 7.724, 24.37], [10.063, 7.856, 20.238], [1.274, 4.923, 24.428], [1.496, 5.512, 18.537], [3.741, 8.562, 15.846], [4.784, 9.173, 20.58], [6.524, 5.246, 22.606], [8.276, 7.73, 24.366], [6.519, 2.526, 22.427], [3.026, 5.243, 22.614], [3.046, 7.992, 20.345], [8.274, 6.364, 22.892], [3.18, 6.684, 18.786], [4.775, 4.927, 24.428], [8.308, 9.08, 20.613], [3.023, 9.021, 24.002], [1.239, 1.466, 20.788], [8.313, 10.512, 19.157], [1.269, 2.48, 24.385], [4.839, 6.61, 20.747], [10.018, 6.167, 18.857], [4.649, 3.9, 20.607], [6.526, 7.776, 22.414], [6.441, 6.705, 18.594], [1.034, 3.915, 19.893], [3.006, 1.33, 18.913], [1.31, 9.144, 20.496], [10.066, 1.298, 18.875], [4.777, 7.73, 24.366], [6.594, 1.425, 18.892], [6.479, 2.776, 20.35], [3.024, 10.498, 22.618], [8.182, 6.617, 20.695], [4.805, 1.408, 20.767], [4.774, 6.362, 22.893], [1.212, 10.621, 19.107], [1.644, 7.418, 16.828], [6.569, 9.417, 18.813], [8.008, 9.714, 15.758], [2.912, 6.184, 14.45], [0.648, 6.969, 14.194], [1.424, 10.254, 17.012], [9.583, 9.444, 15.028], [9.285, 3.159, 15.72], [3.983, 3.817, 14.136], [1.82, 5.832, 12.078], [6.592, 2.386, 16.206], [5.317, 5.844, 16.056], [2.137, 7.641, 15.124], [1.107, 1.488, 12.944], [5.352, 9.194, 15.93], [8.201, 2.259, 16.87], [0.528, 3.247, 15.34], [0.634, 10.4, 15.453], [6.466, 10.405, 15.047], [8.206, 5.734, 16.919], [9.459, 4.555, 16.82], [0.805, 1.569, 14.812], [4.561, 5.394, 14.524], [10.545, 8.666, 13.548], [6.889, 8.286, 16.188], [7.299, 4.12, 12.868], [0.723, 4.451, 16.808], [2.564, 8.863, 17.164], [8.396, 0.466, 16.972], [6.693, 6.595, 16.745]]}, "run_times": ["melt and quench of 2 cells with the learned potential PET-MAD, 64 runs (174 atoms): 3,056 to 6,190 s each on 4 vCPUs (AMD EPYC).", "r²SCAN relaxation, 128 runs (174 atoms): 103 to 1,002 s each on 16 vCPUs (AMD EPYC, Intel Xeon).", "HSE06 single point, 4 runs (174 atoms): 357 to 930 s each on 16 vCPUs (AMD EPYC, Intel Xeon)."]}